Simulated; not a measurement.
{"property": "core-level binding energies and their shifts (XPS)", "surface": "amorphous Al₂O₃ with 7.2 OH per nm²", "species": "CoCp(CO)2 (dicarbonyl(cyclopentadienyl)cobalt), adsorbed whole. 1 of its O is bonded to 1 Al of the surface.", "structure_from": "r²SCAN+rVV10 in our DFT code relaxed it, after a search with a learned potential. It's the lowest structure found in which the adsorbate stays whole, and its reactions, which may lead lower, weren't searched for. In that functional it lies at -0.91 eV from the clean slab and the free adsorbate.", "series": ["Core levels after adsorption of compounds of Co on amorphous Al₂O₃ with 7.2 OH per nm², changing the ligands", "Core levels after adsorption of CoCp(CO)2 on hydroxylated amorphous oxides, changing the oxide"], "slab": "The slab was cut from a glass that the learned potential PET-MAD-S 1.6 quenched from the melt, and that r²SCAN+rVV10 relaxed to zero stress. Its lower part is held, and carries three split water molecules. That potential placed the water, and annealed the slab, and r²SCAN+rVV10 then chose among several forms. Here its cell has 36 Al, 63 O, 19 H, Co and 7 C in all, on 1.11 nm², which makes 0.90 of the added species per nm². This is one patch of 1.1 nm² of one glass, whose sites differ from each other and from other patches'. The clean face is metastable, as a rearranged form of a slab of 111 atoms lies about 1.0 eV lower in r²SCAN+rVV10.", "definition": "A binding energy is the energy that takes one electron out of that atom's core shell, with the other electrons relaxed and the nuclei held, as in the main line of an X-ray photoelectron spectrum (XPS). It counts from the clean face's vacuum level, with the substrate's own lines held where they are on the clean face, as spectra are aligned in practice. A measured spectrum counts from the sample's Fermi level, and so lies several eV lower, so it's the distances between the lines here, the substrate's included, that compare with one. A shift is this line less the other, so that a positive one is a higher binding energy. Its initial-state part is the change in the depth of the shell's Kohn–Sham level without a hole, and its final-state part is the rest, which is negative where the hole is better screened. Satellites, multiplets and vibrations are left out.", "method": "Plane-wave PAW DFT in VASP 6.6.1, in r²SCAN, HSE06 and PBEsol, all on that one structure, with a cutoff of 450 eV, real-space projectors, Gaussian smearing of 0.05 eV, the Γ point, and the Coulomb kernel cut off across the vacuum. The PAW files are Al_GW, O, H, Co and C. Each energy is the difference of two self-consistent total energies, with and without the hole (ΔSCF). The hole is spherical and has no spin, and the rest of the core is frozen. The runs have no spin. The electron leaves the slab. Our own classical correction turns the thin slab, with a hole in every cell, into a thick solid with one hole. It treats the hole as a charge in a layered dielectric (after Komsa and Pasquarello, Phys. Rev. Lett. 110, 095505, 2013), whose permittivity is the slab's own answer to a field in r²SCAN. With a hole the bands' fillings are held, with few or no empty bands, so VASP's warnings of too few bands and of their order are expected. The energy is minimised until a step gains under 3 meV, or for at most 16 steps (twice, if those still gain over 30), in PBEsol from the ground state's orbitals, and then in each other functional from the last one's. That aims at the state which grows out of the ground state, though where the hole pulls an empty level down, electrons can drift into it. Charges are Bader's, from critic2, and count the hole's own. They're only a rough guide to a shift, since a hole makes its atom's basin swell, and the border between two atoms of one element moves easily. So a species' gain of Bader electrons overstates what the hole draws from the slab, most of all where its atom is bonded to the surface. A bond here is a distance within about 0.4 Å of the sum of two covalent radii.", "scale": "The calculation gives only differences, so each functional is made to match one measured line of each element, which no shift depends on: Co 2p3/2 at 778.06 eV from the Fermi level in CoTe₂ (as given by Shelke et al., 2025), with HSE06 made to match r²SCAN on CoCp(CO)2 gas instead; O 1s at 539.9 eV in H2O gas (as given by Ozaki et al., 2016); C 1s at 290.84 eV in CH4 gas (as given by Wang and Chong, 2025); Al 2p3/2 at 72.7 eV from the Fermi level in aluminium (as given by Preobrajenski et al., 2021), with HSE06 made to match r²SCAN on AlCl3 gas instead. ", "known_errors": "Our lab check was on OH, water and small molecules on oxides, half of them on TiO₂. r²SCAN missed 14 measured shifts between two lines of one element in one sample by 0.30 eV on average, or 11% of their mean size (HSE06 by 0.31 eV and PBEsol by 0.29 eV), and by 1.1 at most, and had the right sign in 14 of the 14 of 0.2 eV or more. It missed 4 distances between lines of unlike elements by 0.34 eV on average, or 0.16% (HSE06 by 0.26 eV and PBEsol by 0.53 eV), and by 0.5 at most. That met our own marks. It had no case like this one, with such a species on this sort of substrate, so these values' errors may be larger. A transition metal's own line in a compound is less sure: r²SCAN missed 6 measured shifts of Ti, Cr, Fe and Co between gases by 0.45 eV on average, or 18% (HSE06 by 0.30 eV). The scale of Co and Al is set in a metallic crystal, and carries over to other materials less well. On such scales r²SCAN's binding energies of gases were off from measurements by -0.1 to +0.1 eV for Sn, -1.2 to -0.3 eV for Ti, -1.1 to -0.3 eV for Cr, +0.3 to +0.4 eV for Fe and +0.2 to +0.9 eV for Co (at most 0.3%), and no other element was tested. A distance between such a line and another element's has that error too, and shifts between like compounds should be surer. On the molecules by which we chose the PAW files, r²SCAN's shifts differed on average from those of all-electron PySCF, whose whole core relaxes, by 0.04 eV for Co (5%; 2 molecules; 0.17 eV in the final-state part alone), 0.03 eV for O (2%; 8 molecules; 0.05 eV in the final-state part alone), 0.05 eV for C (1%; 10 molecules; 0.03 eV in the final-state part alone) and 0.15 eV for Al (6%; 6 molecules; 0.09 eV in the final-state part alone). In tests on a few insulators and semiconductors, a line moved by 0.03 eV on average and 0.16 at most with the holes twice as far apart, at the same coverage (21 holes, in PBEsol); by 0.03 eV on average and 0.10 at most with a thicker slab (9 holes, in PBEsol); by 0.01 eV on average and 0.08 at most with a finer k-mesh (15 holes, in PBEsol); by 0.03 eV on average and 0.13 at most with a cutoff of 600 eV and exact projectors (9 holes, in r²SCAN). Between our thin slabs of one compound, the distance of the substrate's own lines from each other varies by up to about 0.4 eV (0.7 in SrTiO₃). No shift of a surface species from a free molecule was checked against measurements, and such a one also has the error of the face's vacuum level. The lines are for this coverage, and include the field of the species in the other cells. In three PBEsol tests outside metals, a quarter of the coverage moved a line by 0.14 to 0.37 eV, or 14 to 27% of the species' change to the vacuum level. A line also depends on its structure: bonds 0.02 Å shorter moved one molecule's Hf 4f by 0.22 eV.", "substrate": {"about": "Its own lines are of a hole on one atom near the clean slab's middle, which is only 5 Å under its outermost atoms, moved by their initial-state shifts to the mean of that element's atoms there.", "binding_energy_eV": {"Al 2p3/2": {"r²SCAN": 79.2, "HSE06": 79.16, "PBEsol": 78.93}, "O 1s": {"r²SCAN": 536.03, "HSE06": 535.99, "PBEsol": 536.04}}, "standard_deviation_of_those_atoms'_levels_in_r²SCAN_eV": {"Al": 0.38, "O": 0.44}, "electronic_permittivity_in_the_slab's_middle_in_r²SCAN": 2.8, "change_of_the_vacuum_level_from_the_clean_face's_in_r²SCAN_eV": -0.58}, "lines": [{"line": "Co 2p3/2", "atom": "Co1", "which_is": "Co in CoCp(CO)2, bonded to 7 C", "atoms_like_it_with_itself": 1, "bond_lengths_ang": {"C": "1.70 to 2.09"}, "height_over_the_clean_face's_outermost_heavy_atom_ang": 1.4, "binding_energy_eV": {"r²SCAN": 786.62, "HSE06": 786.63, "PBEsol": 786.5}, "shifts": [{"from": "free CoCp(CO)2's Co bonded to 7 C", "eV": {"r²SCAN": 0.14, "HSE06": 0.16, "PBEsol": 0.07}, "initial-state_part_in_r²SCAN_eV": 0.96, "final-state_part_in_r²SCAN_eV": -0.82}], "in_r²SCAN": {"bader_charge_without_and_with_the_hole_e": [0.56, 0.47], "species'_gain_of_bader_electrons_with_the_hole": 0.09, "correction_for_the_hole's_images_already_included_eV": 3.19}}, {"line": "O 1s", "atom": "O2", "which_is": "O in CoCp(CO)2, bonded to C, and to Al of the surface", "atoms_like_it_with_itself": 1, "bond_lengths_ang": {"C": [1.16], "surface Al": [2.22]}, "height_over_the_clean_face's_outermost_heavy_atom_ang": 0.0, "binding_energy_eV": {"r²SCAN": 539.21, "HSE06": 539.25, "PBEsol": 539.19}, "shifts": [{"from": "the substrate's own line", "eV": {"r²SCAN": 3.17, "HSE06": 3.26, "PBEsol": 3.15}, "initial-state_part_in_r²SCAN_eV": 3.34, "final-state_part_in_r²SCAN_eV": -0.17}, {"from": "free CoCp(CO)2's O bonded to C", "eV": {"r²SCAN": 0.19, "HSE06": 0.15, "PBEsol": 0.11}, "initial-state_part_in_r²SCAN_eV": 1.08, "final-state_part_in_r²SCAN_eV": -0.89}], "in_r²SCAN": {"bader_charge_without_and_with_the_hole_e": [-1.24, -0.75], "species'_gain_of_bader_electrons_with_the_hole": 0.08, "correction_for_the_hole's_images_already_included_eV": 3.12}}, {"line": "C 1s", "atom": "C3", "which_is": "C in CoCp(CO)2, bonded to H, 2 C and Co", "atoms_like_it_with_itself": 5, "bond_lengths_ang": {"H": [1.08], "C": [1.4, 1.44], "Co": [2.09]}, "height_over_the_clean_face's_outermost_heavy_atom_ang": 1.7, "binding_energy_eV": {"r²SCAN": 290.8, "HSE06": 290.77, "PBEsol": 290.84}, "shifts": [{"from": "free CoCp(CO)2's C bonded to H, 2 C and Co", "eV": {"r²SCAN": -0.11, "HSE06": -0.1, "PBEsol": -0.17}, "initial-state_part_in_r²SCAN_eV": 0.62, "final-state_part_in_r²SCAN_eV": -0.73}], "in_r²SCAN": {"bader_charge_without_and_with_the_hole_e": [-0.08, -1.24], "species'_gain_of_bader_electrons_with_the_hole": 0.07, "range_of_the_like_atoms'_initial-state_shifts_from_this_one_eV": [-0.14, 0.17], "correction_for_the_hole's_images_already_included_eV": 3.23}}, {"line": "O 1s", "atom": "O4", "which_is": "O in CoCp(CO)2, bonded to C", "atoms_like_it_with_itself": 1, "bond_lengths_ang": {"C": [1.15]}, "height_over_the_clean_face's_outermost_heavy_atom_ang": 2.9, "binding_energy_eV": {"r²SCAN": 539.12, "HSE06": 539.22, "PBEsol": 539.11}, "shifts": [{"from": "the substrate's own line", "eV": {"r²SCAN": 3.09, "HSE06": 3.23, "PBEsol": 3.06}, "initial-state_part_in_r²SCAN_eV": 3.05, "final-state_part_in_r²SCAN_eV": 0.04}, {"from": "free CoCp(CO)2's O bonded to C", "eV": {"r²SCAN": 0.09, "HSE06": 0.11, "PBEsol": 0.01}, "initial-state_part_in_r²SCAN_eV": 0.78, "final-state_part_in_r²SCAN_eV": -0.69}], "in_r²SCAN": {"bader_charge_without_and_with_the_hole_e": [-1.14, -0.67], "species'_gain_of_bader_electrons_with_the_hole": 0.07, "correction_for_the_hole's_images_already_included_eV": 3.27}}, {"line": "C 1s", "atom": "C5", "which_is": "C in CoCp(CO)2, bonded to O and Co", "atoms_like_it_with_itself": 2, "bond_lengths_ang": {"O": [1.15], "Co": [1.73]}, "height_over_the_clean_face's_outermost_heavy_atom_ang": 2.3, "binding_energy_eV": {"r²SCAN": 292.93, "HSE06": 293.35, "PBEsol": 292.9}, "shifts": [{"from": "free CoCp(CO)2's C bonded to O and Co", "eV": {"r²SCAN": 0.11, "HSE06": 0.13, "PBEsol": 0.03}, "initial-state_part_in_r²SCAN_eV": 0.8, "final-state_part_in_r²SCAN_eV": -0.69}], "in_r²SCAN": {"bader_charge_without_and_with_the_hole_e": [0.98, 0.42], "species'_gain_of_bader_electrons_with_the_hole": 0.08, "range_of_the_like_atoms'_initial-state_shifts_from_this_one_eV": [0.0, 0.31], "correction_for_the_hole's_images_already_included_eV": 3.23}}, {"line": "Al 2p3/2", "atom": "Al6", "which_is": "surface Al bonded to 5 O, and to O of the species", "atoms_like_it_with_itself": 1, "bond_lengths_ang": {"O": [1.82, 1.86, 1.87, 1.94, 1.98], "species O": [2.22]}, "height_over_the_clean_face's_outermost_heavy_atom_ang": -2.1, "binding_energy_eV": {"r²SCAN": 80.01, "HSE06": 80.0, "PBEsol": 79.71}, "shifts": [{"from": "the substrate's own line", "eV": {"r²SCAN": 0.81, "HSE06": 0.85, "PBEsol": 0.78}, "initial-state_part_in_r²SCAN_eV": 0.72, "final-state_part_in_r²SCAN_eV": 0.09}], "in_r²SCAN": {"bader_charge_without_and_with_the_hole_e": [2.52, 2.96], "correction_for_the_hole's_images_already_included_eV": 2.84}}], "agreement_of_the_functionals": {"shifts_whose_sign_they_agree_on": 5, "shifts_whose_sign_they_disagree_on": 0, "other_shifts_within_0.1_eV_of_zero_in_one_or_more": 3, "their_mean_span": "0.09 eV, or 10% of the shifts' mean size"}, "clean_face's_top_atoms'_binding_energies_in_r²SCAN_eV": ["O bonded to H and 2 Al, 1.3 Å deep: 537.32", "O bonded to H and 2 Al, 2.4 Å deep: 537.54", "Al bonded to 5 O, 1.4 Å deep: 79.40", "Al bonded to 5 O, 3.2 Å deep: 79.84", "O bonded to H and Al, 0.0 Å deep: 536.31", "O bonded to H and Al, 0.5 Å deep: 537.19", "O bonded to H and 3 Al, 2.9 Å deep: 537.35", "Al bonded to 6 O, 2.8 Å deep: 79.67", "O bonded to 3 Al, 2.8 Å deep: 535.97", "O bonded to 3 Al, 2.8 Å deep: 536.76", "Al bonded to 4 O, 3.0 Å deep: 79.31", "O bonded to 2 Al, 2.5 Å deep: 535.84"], "structure": {"about": "In Å, with z along the outward normal. The atoms with lines are numbered, and the rest of the species and the slab's nearest atoms follow.", "cell_ang": [[10.363, 0.0, 0.0], [-0.074, 10.699, 0.0], [0.0, 0.0, 26.0]], "atoms": ["Co1 0.00 0.00 0.00", "O2 1.12 2.24 -1.38", "C3 -2.03 0.39 0.30", "O4 2.40 -0.54 1.49", "C5 1.45 -0.33 0.88", "Al6 1.83 2.40 -3.48", "C -1.79 -0.18 -1.01", "C -1.23 -1.47 -0.83", "C -1.06 -1.68 0.56", "C -1.58 -0.53 1.26", "H -2.03 0.28 -1.95", "H -0.96 -2.15 -1.62", "H -0.62 -2.55 1.02", "H -1.59 -0.40 2.33", "H -2.45 1.36 0.49", "C 0.67 1.32 -0.83", "O 2.87 0.91 -3.34", "O 3.12 3.55 -2.78", "O 0.25 1.47 -3.83", "O 0.69 3.92 -3.88", "O 2.80 2.70 -5.18", "O 7.23 0.52 -3.92", "H 1.21 -1.36 -1.67", "H 8.55 -3.92 -2.84", "H 2.83 4.39 -2.36", "Al -0.65 2.91 -4.40", "O 9.65 -1.31 -4.23", "Al 3.83 1.13 -4.91", "Al 4.17 3.80 -4.27", "O 1.83 -1.65 -2.36", "O 8.54 -3.95 -3.82", "Al 8.07 -0.64 -4.91", "Al 0.24 0.11 -4.96", "Al 1.27 5.27 -4.83", "Al 9.93 -2.99 -4.69", "O 1.88 -0.10 -5.53", "H 5.78 0.02 -4.07", "O 5.11 2.27 -4.19", "Al 6.83 2.12 -4.41", "O 3.02 5.40 -4.76"]}, "run_times": ["the ground state of a slab in VASP, in PBEsol and then r²SCAN and then HSE06, with its answer to a field (126 atoms): 1,057 s on 16 vCPUs (AMD EPYC).", "a core hole of a slab in VASP, in PBEsol and then r²SCAN and then HSE06, 6 runs (126 atoms): 456 to 832 s each on 16 vCPUs (AMD EPYC, Intel Xeon)."]}